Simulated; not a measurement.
{"formula": "MgMn6Sn6", "space_group": "P6/mmm", "property": "orbital make-up of the electronic states", "method": {"name": "r²SCAN, with Löwdin's projections of the states", "program": "our DFT code", "known_error": "In our tests on 61 crystals, our DFT code and VASP agreed within 0.05 eV on a centre and 1 point on a share nine times in ten, but another choice of orbitals often changes a share by 10 to 60% of itself, and typically moves a centre by 0.1 eV, or by 0.3 for an early metal's d and 0.7 for a metal's p."}, "notes": ["Our DFT code projects the states on free atoms' orbitals, made orthogonal by Löwdin's method, and our own script averages over energy, so counts and shares are approximate.", "A shell's centre is the mean energy of the middle 80% of its filled states, over all its element's atoms, and its marks are the means around their 10% and 90% points. Its count includes its share of the bonds, so a formally empty shell has one too.", "Energies are from the Fermi level, and states are counted down to −12 eV, or −17 for Sn 5s and Sn 5p. A shell may have gaps between its marks, so its centre is a mean and needn't be a level. Weight in a distant band can pull a mark far out, and the centre too.", "Densities of states are of both spins, and are converged to about 5%, except beside narrow peaks and in dips. Those at the Fermi level are averaged over about 0.1 eV, so beside a steep edge they take in its tail.", "The rest of the states lies in shells that aren't named, such as most elements' outer s, or in no orbital, as between the atoms. Most metals' empty p shells aren't projected on, so their neighbours' counts and shares take in part of that weight.", "These states are calculated without spin–orbit coupling, which would split Sn 5p.", "The remaining notes are on the crystal's structure and ground state.", "r²SCAN puts grey tin, the reference for Sn, about 0.1 eV per atom too far below white tin, the metal (against the real difference in Mehl et al., arXiv:2010.07168). So a metal's formation energy can be about 0.1 eV too high for each Sn atom, as our fit to measured intermetallics also finds, with a wide scatter. That changes its energy above the hull only where elemental Sn is a competing phase.", "r²SCAN can give a metal moments that are too large, or that the real one lacks, and can choose the wrong order.", "r²SCAN's large moments on Mn made several metals' volumes over 5% too large in our tests."], "caution": "The crystal's structure or ground state is in some doubt; see the notes after the results.", "values": {"filled_shells": {"Mn 3d": {"electrons_per_atom": 5.7, "centre_eV": -2.88, "lower_mark_eV": -4.4, "upper_mark_eV": -0.9}, "Sn 5s": {"electrons_per_atom": 1.6, "centre_eV": -7.73, "lower_mark_eV": -10.2, "upper_mark_eV": -2.9}, "Sn 5p": {"electrons_per_atom": 3.1, "centre_eV": -3.35, "lower_mark_eV": -7.1, "upper_mark_eV": -0.9}}, "states_at_the_fermi_level_per_eV_per_atom": 0.41, "mean_states_per_eV_per_atom_in_ranges_from_the_fermi_level": {"−1.5 to 0 eV": 0.55, "−0.3 to 0 eV": 0.48, "0 to 0.3 eV": 0.44, "0 to 1.5 eV": 0.66}, "shares_at_the_fermi_level_percent": {"Mn 3d": 58, "Sn 5p": 27, "Sn 5s": 5, "the rest": 11}, "states_at_the_fermi_level_per_eV_per_atom_of_its_element": {"Mn 3d": 0.51, "Sn 5s": 0.04, "Sn 5p": 0.24}}, "structure": {"cell": {"a": 5.631, "c": 9.034}, "sites": [["Mg", "1a", 0, 0, 0], ["Mn", "6i", 0.5, 0, 0.2492], ["Sn", "2c", "1/3", "2/3", 0], ["Sn", "2d", "1/3", "2/3", 0.5], ["Sn", "2e", 0, 0, 0.329]], "relaxed_in": "r²SCAN", "starting_structure": "a calculated one from the Materials Project"}, "ground_state": {"method": "r²SCAN", "program": "our DFT code", "energy_above_hull_meV_per_atom": 25, "magnetic_order": "antiferromagnetic"}, "notes_on_the_results": {"notes": ["Within 1.5 eV of the Fermi level the density of states, per eV and atom and averaged over about 0.1 eV, is highest (0.79) at +1.25 eV. Within 1.5 eV of the Fermi level it is lowest (0.41) at +0.10 eV.", "The remaining notes are on the crystal's structure and ground state.", "In its magnetic order, a distortion strains the crystal by up to 0.3% and shifts atoms by up to 0.07 Å, which is averaged out in the structure that is given."]}, "run_times": {"this_property": ["Our DFT code, r²SCAN single point with density of states (26 atoms, 112 k-points, 672-point k-mesh for the density of states, spin-polarised): 15 min on 16 vCPUs (AMD EPYC)."]}}